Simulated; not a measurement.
{"title": "Infrared bands of the groups that end Si(100)-(2×1), with one H on each dimer atom", "sort": "a face's ending", "surface": "Si(100)-(2×1), with one H on each dimer atom", "series": [{"series": "faces that are ended with H", "what_changes": "the surface", "here": "Si(100)-(2×1), with one H on each dimer atom"}], "method": {"structures": "The slab was cut from the bulk crystal, with 7 atomic layers and an H-capped back. The lowest 2 layers and their H are held. This is the flat monohydride, whereas a wafer that was last cleaned in HF is rougher and richer in H. r²SCAN+rVV10 in our DFT code relaxed the slab. The periodic cell is 10.87 by 10.87 Å at 90°, with about 10 Å of vacuum along z. For this record each method relaxed all but the 32 held atoms again, in that same cell, by our quasi-Newton optimiser on VASP's forces, to 0.015 eV/Å unless a doubt says otherwise.", "dft": "Plane-wave PAW DFT in VASP 6.6.1, with a cutoff of 520 eV, a 2×2 mesh of k-points shifted from Γ by 0.5 and 0.5 of a step, Gaussian smearing of 0.01 eV, a dipole correction, and no spin unless a note says so. A value is r²SCAN+rVV10's unless it names another method.", "vibrations": "Each method's force constants are from central differences of its forces, at ±0.03 Å, or ±0.015 Å for an H on C, N, O, F or another H. Only the atoms whose positions are listed move: the top's ending groups, and usually the atoms that hold them. The others are held in place, and atoms that a translation of the slab relates share their constants.", "bands": "A band gathers nearby modes with one assignment, and gives their summed intensity and their mean wavenumber, weighted by the intensities of r²SCAN+rVV10's modes. Another method's modes, and those with every moving H replaced by D, are matched by overlap, and left out where that is poor. Modes under 300 cm⁻¹ aren't given, nor the slab's own, nor most that are dark because like groups move out of phase. A band's coupling is the kinetic energy that the held neighbours would have as free masses, as a share of its own. It's stated from 4%, where the band is less sure, and the band is left out from 8%, or from 30% for a ligand's own motion. Some that are given still lie among the slab's own phonons, and would mix with them.", "assignments": "Our code makes the assignments, by each bond's share of the potential energy and the bends' kinetic energies. Shares are rough for bends, and for bonds in a ring or a bridge, so a name with a share under half is unsure too. “On” lists a group's bonded neighbours, and a dash says nothing of a bond's order. A force constant is the Cartesian one between the bond's two atoms, along the bond, and not a valence one.", "intensities": "An intensity is the usual double-harmonic one, per mole of cells, for only the named directions of the field. The normal one is from the slope of the whole cell's dipole, so it includes the slab's screening, and is that for a field in the vacuum. That slope is found from the forces in fields of ±0.1 V/Å. The in-plane one sums both directions, from PBEsol's Born charges by perturbation theory, with no dipole correction. These are rough on so few k-points, and what their sum misses zero by is taken off the slab's own heavy atoms. ", "anharmonicity": "“With anharmonicity” is an estimate for stretches of H, which takes each bond as a Morse oscillator whose exponent is from DFT's forces at ±0.06 Å, with one exponent for all of a carbon's H. It's rough for hydrogen-bonded groups."}, "known_errors": ["Against 31 measured bands of groups on semiconductors, r²SCAN+rVV10's wavenumbers (with anharmonicity for stretches of H, and otherwise harmonic) are a median 0.6% off, or 12 cm⁻¹, with 12 too high. 30 are within 6%, and the worst is 7% off. Of 23 differences of 20 cm⁻¹ or more between like bands, 23 have the right sign, and their median error is 30%. That passed our marks, which were a median of 2.5%, nine in ten within 6%, four signs in five, and differences to 50%.", "Intensities weren't checked on surfaces. In 21 measured bands of 8 small gases, r²SCAN+rVV10's are a median 18% off, and lie between 0.7 and 1.6 times the measured ones, which are themselves unsure by 10 to 20%.", "On 10 structures, letting one more shell of atoms move moved the bands above 1200 cm⁻¹ by a median of under 0.1% (at most 0.9%), and moved or split the lower ones by a median 0.7% (at most 7.4%). The former's intensities of over 10 km/mol changed by a median of under 1% (at most 87%).", "On 10 structures, a cutoff of 800 eV with finer grids (or on a metal a finer k-mesh and semicore shells) moved the bands above 1200 cm⁻¹ by a median 0.4% (at most 0.9%), and moved or split the lower ones by a median 0.2% (at most 2.1%). The former's intensities of over 10 km/mol changed by a median 3% (at most 25%).", "Wavenumbers are unscaled, and are for this one structure at rest, with its periodic images moving in phase. Overtones, Fermi resonances, line widths, temperature, other conformers and sites, and coupling to groups that are held are all left out."], "on_this_surface": {"moving_atoms": "Si₈H₈", "modes_given": "24 of 48", "bands": [{"assignment": "Si–H stretch of SiH on three Si", "at": "Si49 Si50 Si51 Si52 Si53 Si54 Si55 Si56", "modes": 8, "harmonic_per_cm": {"r²SCAN+rVV10": 2160, "rev-vdW-DF2": 2084, "PBEsol": 2098}, "range_per_cm": [2152, 2167], "by_field_per_cm": {"normal": 2167, "in_plane": 2154}, "with_anharmonicity_per_cm": 2080, "harmonic_with_D_per_cm": 1554, "normal_intensity_km_per_mol": {"r²SCAN+rVV10": 140, "rev-vdW-DF2": 140, "PBEsol": 110}, "in_plane_intensity_km_per_mol": {"PBEsol": 150}, "bond_Å": {"r²SCAN+rVV10": 1.493, "rev-vdW-DF2": 1.505, "PBEsol": 1.506}, "force_constant_eV_per_Å2": 16.1}, {"assignment": "bend of SiH on three Si", "at": "Si49 Si50 Si51 Si52 Si53 Si54 Si55 Si56", "modes": 16, "harmonic_per_cm": {"r²SCAN+rVV10": 621, "rev-vdW-DF2": 595, "PBEsol": 586}, "range_per_cm": [597, 641], "harmonic_with_D_per_cm": 455, "normal_intensity_km_per_mol": {"r²SCAN+rVV10": 1.7, "rev-vdW-DF2": 1.6, "PBEsol": 1.0}, "in_plane_intensity_km_per_mol": {"PBEsol": 4700}}], "agreement": "rev-vdW-DF2's wavenumbers lie a mean 3.9% below r²SCAN+rVV10's. PBEsol's wavenumbers lie a mean 4.3% below r²SCAN+rVV10's.", "positions_Å": "Si49 3.23 4.93 13.69; Si50 5.94 7.65 13.69; Si51 2.21 0.51 13.69; Si52 4.93 3.23 13.69; Si53 7.64 5.94 13.69; Si54 -0.51 -2.21 13.69; Si55 -2.21 -0.51 13.69; Si56 0.51 2.21 13.69; H73 2.85 5.31 15.08; H74 5.56 8.02 15.08; H75 2.59 0.13 15.08; H76 5.31 2.85 15.08; H77 8.02 5.57 15.08; H78 -0.13 -2.59 15.08; H79 -2.59 -0.13 15.08; H80 0.13 2.59 15.08"}, "run_times": ["r²SCAN+rVV10 relaxation in VASP, after a rough warm-up in PBEsol (80 atoms): 444 s on 32 vCPUs (AMD EPYC).", "r²SCAN+rVV10 force constants and dipole derivatives by finite differences in VASP, after a rough warm-up in PBEsol (80 atoms): 1,938 s on 32 vCPUs (AMD EPYC).", "r²SCAN+rVV10 forces in two fields along the normal in VASP, after a rough warm-up in PBEsol (80 atoms): 420 s on 32 vCPUs (AMD EPYC).", "rev-vdW-DF2 relaxation in VASP, after a rough warm-up in PBEsol (80 atoms): 476 s on 16 vCPUs (AMD EPYC).", "rev-vdW-DF2 force constants and dipole derivatives by finite differences in VASP, after a rough warm-up in PBEsol (80 atoms): 5,080 s on 16 vCPUs (AMD EPYC).", "rev-vdW-DF2 forces in two fields along the normal in VASP, after a rough warm-up in PBEsol (80 atoms): 524 s on 16 vCPUs (Intel Xeon).", "PBEsol relaxation in VASP, after a rough warm-up in PBEsol (80 atoms): 200 s on 16 vCPUs (AMD EPYC).", "PBEsol force constants and dipole derivatives by finite differences in VASP, after a rough warm-up in PBEsol (80 atoms): 1,457 s on 16 vCPUs (AMD EPYC).", "PBEsol Born charges by perturbation theory in VASP, after a rough warm-up in PBEsol (80 atoms): 1,276 s on 16 vCPUs (AMD EPYC).", "PBEsol forces in two fields along the normal in VASP, after a rough warm-up in PBEsol (80 atoms): 261 s on 16 vCPUs (AMD EPYC)."]}